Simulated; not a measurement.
{"series": "Knocking atoms off a rearranged form of amorphous SiO₂ with free OH, then modified (added HF: 1 in the cell, or 0.7 per nm²), along the normal", "what_changes": "the kicked atoms", "about": "These values are gathered from the members' own records, and the series may have further members that aren't given here. A pair of members is compared in the methods that have both. The methods disagree on it if two put it in opposite orders, each by more than any stated margin, and it's otherwise too close to tell if one is within that margin. Signs are counted likewise. A percentage is null where the mean size is within the margin. Agreement between methods doesn't show that they're right.", "quantities": [{"quantity": "the least kick that takes it off, in eV", "methods_and_checks": ["Molecular dynamics in r²SCAN in VASP, on few k-points, with each threshold found to within 3%. Where surfaces are compared, each has one site, chosen for its few bonds to the host, and beside a foreign atom if any is. It needn't be the easiest site. A group's atoms all get the same velocity, and the threshold for a recoil of just one of them could be quite different. A sample was searched again in other functionals. Three thresholds in r²SCAN were checked against electron-beam damage. A threshold's largest part is the energy to free an atom, which was checked by 24 elements' cohesive energies, without zero-point or spin–orbit terms. In r²SCAN those are a mean of 0.36 eV (6%) off, and the differences between elements 0.51 eV (25%), of which 94% have the right sign. The three thresholds meet the marks that were set beforehand, and those differences miss theirs, of 20%. Neither check has a surface of this sort, so it's unchecked."], "members": [{"member": "F from atom 96, with 1 bond to Si", "r²SCAN": 8.28}, {"member": "SiF(OH) from atom 71, with 2 bonds to O", "note": "SiFO(OH) leaves.", "r²SCAN": 18.1}]}, {"quantity": "the frozen removal energy, in eV", "methods_and_checks": ["In VASP, on few k-points. The energy to take the kicked atoms far away with every atom frozen, theirs and the slab's, as single points on the r²SCAN structure. The slab and the free atoms are each neutral, and each the lowest that a few starting spins led to. The other methods start from r²SCAN's electronic states, and only rVV10 has long-range dispersion. Nothing relaxes, so it's more than a desorption energy. It can't be measured."], "members": [{"member": "F from atom 96, with 1 bond to Si", "r²SCAN": 7.07, "r²SCAN+rVV10": 7.1, "PBEsol": 7.39, "RPBE": 6.75, "HSE06": 6.95}, {"member": "SiF(OH) from atom 71, with 2 bonds to O", "r²SCAN": 11.03, "r²SCAN+rVV10": 11.21, "PBEsol": 11.06, "RPBE": 9.84, "HSE06": 10.8}], "agreement": {"margin": 0.1, "all methods": {"on_each_member's_sign": {"agree": 2, "disagree": 0}, "on_each_pair's_order": {"agree": 1, "disagree": 0}}, "r²SCAN+rVV10 against r²SCAN": {"on_each_member's_sign": {"agree": 2, "disagree": 0}, "on_each_pair's_order": {"agree": 1, "disagree": 0}, "mean_difference": 0.105, "mean_absolute_difference_as_percent_of_the_mean_size": 1.2, "mean_absolute_difference_in_changes_between_members_as_percent_of_their_mean_size": 3.8}, "PBEsol against r²SCAN": {"on_each_member's_sign": {"agree": 2, "disagree": 0}, "on_each_pair's_order": {"agree": 1, "disagree": 0}, "mean_difference": 0.175, "mean_absolute_difference_as_percent_of_the_mean_size": 1.9, "mean_absolute_difference_in_changes_between_members_as_percent_of_their_mean_size": 7.3}, "RPBE against r²SCAN": {"on_each_member's_sign": {"agree": 2, "disagree": 0}, "on_each_pair's_order": {"agree": 1, "disagree": 0}, "mean_difference": -0.755, "mean_absolute_difference_as_percent_of_the_mean_size": 8.3, "mean_absolute_difference_in_changes_between_members_as_percent_of_their_mean_size": 22.0}, "HSE06 against r²SCAN": {"on_each_member's_sign": {"agree": 2, "disagree": 0}, "on_each_pair's_order": {"agree": 1, "disagree": 0}, "mean_difference": -0.175, "mean_absolute_difference_as_percent_of_the_mean_size": 1.9, "mean_absolute_difference_in_changes_between_members_as_percent_of_their_mean_size": 2.8}}}]}